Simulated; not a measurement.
{"material": "amorphous Hf₆₃Al₃₇ oxynitride with 47% N", "family": "amorphous high-κ oxides", "design": {"base": "Hf", "second": "Al", "second_percent": 37, "third": null, "third_percent": 0, "fourth": null, "fourth_percent": 0, "nitrogen": 47}, "nominal_atomic_percent": {"Al": 14.98, "Hf": 25.51, "N": 27.97, "O": 31.54}, "method": "One cell of this glass, which learned potentials quenched from the melt and DFT then relaxed. One cell's values scatter about the glass's. Springs kept the hot anions from pairing. So fast a quench leaves more disorder than a real glass has, and the composition may really crystallise or unmix. VASP then calculated the cells in r²SCAN+rVV10 at one k-point, without spin. A cell counts as relaxed if no force is over 0.15 eV/Å. A learned potential proposes how the ions follow a strain or a field, and directions in which it slides are pinned. That can leave one cell's modulus a fifth too high. The moduli are Voigt's averages, an upper bound. Neighbours are counted within 1.32 times the cation's usual distance to its three nearest anions, and their means are over the cations. The mean bond length averages each kind of bond's median. The formation energy is from the elements' crystals and molecules, whose runs had their own cutoff and k-meshes, with no correction. The electrons' responses are plain r²SCAN's. The spectrum is of independent electrons on a finer mesh, with the empty bands raised by HSE06's shift. Tauc's line is fitted where α is 30,000 to 200,000 per cm, and no gap is given where it ends well below the cells' lowest transitions. The index is at 633 nm, from ε∞ in a finite field, with that spectrum's dispersion.", "check_against_measurements": {"summary": "Against measurements on dense films and bulk glasses of oxides and oxynitrides, this method's mean error, and its root-mean-square error in a change, were: density 1% low and 5% (45 cases); Young's modulus 18% low and 21% (29 cases); index 1% high and 3% (34 cases); dielectric constant κ 3% low and 37% (76 cases); Tauc gap 13% low and 23% (31 cases, and 1 with no value). Over amorphous materials of all sorts, they were 1% high and 2% for 50 bond lengths, and 1% high and 13% for 53 coordination numbers. No formation energy or thermal conductivity was compared.", "properties": {"density": {"bar": "met", "least_change_taken_as_resolved": "12%"}, "Young's modulus": {"bar": "missed, with an error in a change of 21% (23% among films), against a bar of 11% and 64% for predicting no change", "least_change_taken_as_resolved": "26%"}, "refractive index": {"bar": "missed, with an error in a change of 4.1% among films, against a bar of 3.5% and 19% for predicting no change", "least_change_taken_as_resolved": "7%"}, "dielectric constant κ": {"bar": "missed, with an error in a change of 37% (45% among films), against a bar of 15% and 90% for predicting no change", "least_change_taken_as_resolved": "57%"}, "Tauc gap": {"bar": "missed, with an error in a change of 23%, against a bar of 9% and 39% for predicting no change", "least_change_taken_as_resolved": "26%"}, "mean bond length": {"bar": "missed, with an error in a change of 2.7% among films, against a bar of 2% and 22% for predicting no change", "least_change_taken_as_resolved": "4%"}, "mean coordination number": {"bar": "missed, with an error in a change of 13% (15% among films), against a bar of 10% and 69% for predicting no change", "least_change_taken_as_resolved": "17%"}}}, "atoms_in_the_cell": {"Al": 14, "Hf": 26, "N": 28, "O": 31}, "density_g_per_cm3": 8.328, "youngs_modulus_gpa": 161.38, "mean_coordination": 5.325, "mean_bond_length_angstrom": 2.052, "formation_energy_ev_per_atom": -2.558, "bulk_modulus_gpa": 149.595, "shear_modulus_gpa": 61.119, "failures": [], "structure_from_the_learned_potential": {"cubic_cell_side_angstrom": 10.564, "positions_angstrom": {"Al": [[8.155, 9.086, 5.316], [2.864, 0.204, 10.24], [9.113, 9.564, 0.478], [9.372, 10.229, 2.934], [2.993, 10.513, 5.45], [6.008, 5.601, 10.247], [8.965, 6.878, 2.926], [6.15, 6.763, 4.806], [5.481, 9.634, 4.312], [1.38, 9.071, 8.037], [1.194, 6.519, 2.839], [1.465, 0.274, 2.679], [6.846, 8.044, 1.487], [3.195, 4.713, 9.854]], "Hf": [[0.563, 8.774, 5.47], [10.37, 1.249, 5.959], [4.138, 7.577, 6.847], [8.053, 2.048, 0.662], [8.486, 3.1, 7.744], [6.33, 0.951, 7.035], [4.795, 0.493, 1.905], [5.772, 10.062, 9.682], [9.0, 10.164, 8.268], [5.229, 4.071, 2.384], [4.586, 2.289, 4.878], [9.396, 6.067, 5.753], [2.949, 2.025, 7.63], [7.492, 1.754, 4.311], [2.506, 4.795, 5.083], [0.794, 7.316, 0.084], [0.476, 2.597, 9.603], [8.863, 5.365, 0.27], [4.073, 7.318, 2.991], [5.563, 4.327, 7.138], [1.269, 5.599, 8.018], [5.244, 2.719, 9.909], [7.068, 7.516, 8.014], [3.754, 7.8, 10.346], [10.049, 3.56, 3.099], [2.315, 2.993, 2.047]], "N": [[7.527, 6.212, 9.495], [4.768, 8.124, 4.917], [4.352, 0.811, 6.387], [3.505, 3.558, 3.641], [2.027, 3.725, 8.807], [6.189, 1.18, 0.466], [6.408, 2.814, 5.709], [5.96, 6.341, 6.595], [5.885, 2.213, 3.067], [4.217, 1.108, 9.1], [4.855, 4.754, 9.061], [9.657, 10.073, 4.697], [4.269, 9.661, 0.46], [3.764, 3.803, 0.831], [9.101, 0.676, 10.108], [2.412, 6.381, 9.58], [3.774, 3.577, 6.387], [2.417, 7.396, 1.614], [6.898, 10.443, 5.01], [6.973, 9.77, 7.998], [6.546, 2.708, 8.342], [8.703, 7.96, 6.696], [0.183, 10.099, 7.155], [4.97, 8.112, 8.667], [5.353, 5.818, 3.447], [2.762, 0.979, 1.511], [10.287, 6.448, 1.589], [8.499, 1.169, 6.935]], "O": [[4.157, 0.244, 3.928], [2.605, 9.127, 6.61], [8.559, 1.188, 2.489], [9.986, 8.645, 9.815], [0.793, 7.513, 7.272], [9.313, 2.646, 4.739], [2.969, 6.011, 6.754], [2.106, 9.094, 9.643], [2.537, 6.608, 4.151], [8.52, 8.875, 2.158], [10.499, 2.651, 7.576], [7.289, 9.014, 0.063], [0.624, 5.047, 6.036], [8.997, 3.425, 9.734], [1.176, 4.678, 3.246], [5.305, 6.914, 0.834], [1.818, 9.836, 4.185], [5.674, 9.032, 2.595], [10.4, 5.794, 9.481], [9.054, 5.261, 3.943], [0.601, 3.216, 0.967], [7.703, 6.5, 1.707], [10.503, 7.333, 4.121], [6.46, 4.097, 0.625], [8.699, 3.764, 1.699], [1.63, 1.041, 9.202], [7.736, 7.524, 4.32], [1.888, 1.346, 5.986], [0.854, 1.863, 3.304], [0.14, 10.063, 1.794], [8.355, 4.843, 6.845]]}}, "structure_relaxed_by_dft": {"cubic_cell_side_angstrom": 10.561, "positions_angstrom": {"Al": [[8.163, 9.085, 5.335], [2.87, 0.203, 10.232], [9.135, 9.57, 0.503], [9.362, 10.187, 2.956], [2.997, 10.506, 5.44], [6.008, 5.588, 10.237], [8.954, 6.896, 2.917], [6.134, 6.779, 4.815], [5.495, 9.639, 4.313], [1.377, 9.06, 8.041], [1.182, 6.535, 2.84], [1.454, 0.292, 2.656], [6.837, 8.016, 1.485], [3.198, 4.716, 9.835]], "Hf": [[0.601, 8.76, 5.461], [10.365, 1.242, 5.958], [4.13, 7.581, 6.865], [8.043, 2.031, 0.67], [8.476, 3.109, 7.744], [6.336, 0.942, 7.031], [4.779, 0.488, 1.913], [5.776, 10.054, 9.693], [9.011, 10.123, 8.273], [5.237, 4.096, 2.373], [4.581, 2.297, 4.866], [9.372, 6.092, 5.734], [2.939, 2.015, 7.615], [7.491, 1.753, 4.279], [2.521, 4.834, 5.065], [0.788, 7.285, 0.077], [0.47, 2.609, 9.6], [8.85, 5.328, 0.285], [4.055, 7.358, 3.007], [5.583, 4.34, 7.121], [1.261, 5.569, 7.998], [5.22, 2.713, 9.907], [7.071, 7.496, 8.024], [3.751, 7.786, 10.346], [10.057, 3.599, 3.108], [2.308, 3.033, 2.04]], "N": [[7.538, 6.188, 9.494], [4.768, 8.144, 4.939], [4.352, 0.812, 6.376], [3.511, 3.59, 3.623], [2.048, 3.713, 8.795], [6.169, 1.188, 0.461], [6.41, 2.813, 5.684], [5.947, 6.371, 6.603], [5.882, 2.22, 3.036], [4.218, 1.098, 9.094], [4.859, 4.756, 9.046], [9.667, 10.061, 4.716], [4.262, 9.648, 0.471], [3.782, 3.809, 0.82], [9.093, 0.668, 10.107], [2.403, 6.382, 9.559], [3.779, 3.578, 6.381], [2.415, 7.371, 1.615], [6.914, 10.448, 5.013], [6.963, 9.769, 7.993], [6.526, 2.713, 8.319], [8.708, 7.981, 6.73], [0.195, 10.097, 7.146], [4.994, 8.102, 8.678], [5.305, 5.832, 3.479], [2.762, 0.997, 1.5], [10.275, 6.417, 1.59], [8.512, 1.17, 6.965]], "O": [[4.168, 0.246, 3.921], [2.599, 9.116, 6.597], [8.515, 1.108, 2.467], [9.985, 8.636, 9.821], [0.794, 7.501, 7.295], [9.312, 2.627, 4.721], [2.975, 6.006, 6.762], [2.116, 9.089, 9.639], [2.496, 6.679, 4.176], [8.545, 8.806, 2.183], [10.501, 2.68, 7.579], [7.299, 9.028, 0.095], [0.621, 5.061, 6.007], [8.986, 3.397, 9.741], [1.202, 4.697, 3.256], [5.308, 6.901, 0.831], [1.822, 9.845, 4.165], [5.689, 9.021, 2.6], [10.392, 5.757, 9.482], [9.055, 5.266, 3.93], [0.603, 3.288, 0.95], [7.684, 6.467, 1.72], [10.483, 7.342, 4.114], [6.483, 4.081, 0.609], [8.689, 3.724, 1.728], [1.635, 1.053, 9.21], [7.755, 7.491, 4.367], [1.888, 1.345, 5.966], [0.851, 1.881, 3.276], [0.123, 10.052, 1.788], [8.318, 4.852, 6.81]]}}, "run_times": ["melt and quench on the learned potential PET-MAD-S 1.6 (with VASP's single points, to correct its pressure), 4 runs (96 to 104 atoms): 3,548 to 7,066 s each on 4 vCPUs (AMD EPYC, Intel Xeon).", "r²SCAN+rVV10 relaxation in VASP, 6 runs (96 to 104 atoms): 268 to 443 s each on 16 vCPUs (AMD EPYC, Intel Xeon).", "r²SCAN response to a field in VASP, 4 runs (96 to 104 atoms): 957 to 2,565 s each on 16 vCPUs (AMD EPYC, Intel Xeon).", "r²SCAN+rVV10 force constants in VASP, 4 runs (96 to 104 atoms): 547 to 743 s each on 16 vCPUs (AMD EPYC).", "r²SCAN+rVV10 elastic constants in VASP, 6 runs (96 to 104 atoms): 728 to 1,395 s each on 16 vCPUs (AMD EPYC, Intel Xeon).", "HSE06 levels in VASP, 4 runs (96 to 104 atoms): 154 to 245 s each on 16 vCPUs (AMD EPYC, Intel Xeon).", "r²SCAN optical spectrum in VASP, 4 runs (96 to 104 atoms): 423 to 822 s each on 16 vCPUs (AMD EPYC, Intel Xeon).", "melt and quench on the learned potential PET-MAD-S 1.6, 2 runs (99 to 104 atoms): 4,198 to 4,563 s each on 4 vCPUs (Intel Xeon)."]}